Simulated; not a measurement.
{"formula": "Y3C2Sb", "space_group": "P6_3/mmc", "property": "orbital make-up of the electronic states", "method": {"name": "r²SCAN, with Löwdin's projections of the states", "program": "our DFT code", "known_error": "In our tests on 61 crystals, our DFT code and VASP agreed within 0.05 eV on a centre and 1 point on a share nine times in ten, but another choice of orbitals often changes a share by 10 to 60% of itself, and typically moves a centre by 0.1 eV, or by 0.3 for an early metal's d and 0.7 for a metal's p."}, "notes": ["Our DFT code projects the states on free atoms' orbitals, made orthogonal by Löwdin's method, and our own script averages over energy, so counts and shares are approximate.", "A shell's centre is the mean energy of the middle 80% of its filled states, over all its element's atoms, and its marks are the means around their 10% and 90% points. Its count includes its share of the bonds, so a formally empty shell has one too.", "Energies are from the Fermi level, and states are counted down to −17 eV. A shell may have gaps between its marks, so its centre is a mean and needn't be a level. Weight in a distant band can pull a mark far out, and the centre too.", "Densities of states are of both spins, and are converged to about 5%, except beside narrow peaks and in dips. Those at the Fermi level are averaged over about 0.1 eV, so beside a steep edge they take in its tail.", "The rest of the states lies in shells that aren't named, such as most elements' outer s, or in no orbital, as between the atoms. Most metals' empty p shells aren't projected on, so their neighbours' counts and shares take in part of that weight.", "The d shell of Y is wide enough to take in part of the neighbours' states, so its weight in the filled states and at the Fermi level can be too high.", "These states are calculated without spin–orbit coupling, which would split Sb 5p."], "caution": "The crystal's structure or ground state is in some doubt; see the notes after the results.", "structure": {"cell": {"a": 3.618, "c": 21.595}, "sites": [["Y", "2a", 0, 0, 0], ["Y", "4f", "1/3", "2/3", 0.1292], ["C", "4f", "1/3", "2/3", 0.5729], ["Sb", "2b", 0, 0, 0.25]], "relaxed_in": "r²SCAN", "starting_structure": "a calculated one from the Open Quantum Materials Database"}, "values": {"filled_shells": {"Y 4d": {"electrons_per_atom": 1.9, "centre_eV": null, "lower_mark_eV": null, "upper_mark_eV": -0.4}, "C 2p": {"electrons_per_atom": 3.3, "centre_eV": -0.87, "lower_mark_eV": -2.1, "upper_mark_eV": -0.3}, "Sb 5s": {"electrons_per_atom": 1.7, "centre_eV": -9.1, "lower_mark_eV": -10.4, "upper_mark_eV": -6.2}, "Sb 5p": {"electrons_per_atom": 3.5, "centre_eV": -2.35, "lower_mark_eV": null, "upper_mark_eV": -0.6}}, "states_at_the_fermi_level_per_eV_per_atom": 0.54, "mean_states_per_eV_per_atom_in_ranges_from_the_fermi_level": {"−1.5 to 0 eV": 1.14, "−0.3 to 0 eV": 0.69, "0 to 0.3 eV": 0.35, "0 to 1.5 eV": 0.23}, "shares_at_the_fermi_level_percent": {"C 2p": 50, "Y 4d": 31, "Sb 5p": 16, "Sb 5s": 1, "the rest": 3}, "states_at_the_fermi_level_per_eV_per_atom_of_its_element": {"Y 4d": 0.34, "C 2p": 0.8, "Sb 5s": 0.023, "Sb 5p": 0.5}}, "ground_state": {"method": "r²SCAN", "program": "our DFT code", "energy_above_hull_meV_per_atom": 178, "magnetic_order": "ferromagnetic", "kind_of_order_is_decided_in_this_method": false}, "notes_on_the_results": {"notes": ["Part of Y 4d lies far down, among the s bands, which pull its lower mark down to −8.4 eV, and can pull its centre too, which comes out at −1.97 eV, so neither is given as a value.", "Part of Sb 5p lies far down, among the s bands, which pull its lower mark down to −4.1 eV, so that isn't given as a value.", "Within 1.5 eV of the Fermi level the density of states, per eV and atom and averaged over about 0.1 eV, is highest (2.38) at −0.65 eV. It stays above half of that from −0.88 to −0.38 eV. Within 1.5 eV of the Fermi level it is lowest (0.13) at +0.45 eV.", "The remaining notes are on the crystal's structure and ground state.", "The magnetic order is undecided, since a rougher run with opposed spins, which are slight within the atomic spheres, ended near or below parallel spins and wasn't followed up. DFT often gives a metal weak moments that the real one lacks, so this one's may not be real."]}, "run_times": {"this_property": ["Our DFT code, r²SCAN single point with density of states (12 atoms, 363 k-points, 1,323-point k-mesh for the density of states, spin-polarised): 43 s on 16 vCPUs (Intel Xeon)."]}}